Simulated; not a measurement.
{"series": "ZrO2 with 2n Gd on cation sites and n anion vacancies, in a cell of 32 formula units, as a (001) film at -2% strain", "what_changes": "the number n", "about": "These values are gathered from the members' own records, and the series may have further members that aren't given here. A pair of members is compared in the methods that have both. The methods disagree on it if two put it in opposite orders, each by more than any stated margin, and it's otherwise too close to tell if one is within that margin. Signs are counted likewise. A percentage is null where the mean size is within the margin. Agreement between methods doesn't show that they're right.", "quantities": [{"quantity": "the monoclinic (P2₁/c) phase's energy over that of the polar phase in the film's named orientation, in meV per formula unit", "methods_and_checks": ["DFT, from structures that the learned potential PET-MAD proposed. Each semilocal functional has its own relaxations, and any other method is a single point on those of r²SCAN+rVV10. A film is a bulk cell, strained from its own composition's stress-free polar phase. This phase takes its lowest orientation on that plane in r²SCAN+rVV10, while the polar one that it's set against isn't turned. The other methods mostly keep that orientation, which needn't be their lowest. The nearest checks against measurements follow, for r²SCAN+rVV10. The tetragonal phase's energy over the monoclinic's at 0 K, against the heats of that change in hot HfO2 and ZrO2: 28% too high on 2 values (mark 30%); the change is 98% off. This missed our marks. Whether the dopants with which one lab found a high remanent polarisation (Y, La, Sr, Ba, Nd, Sm and Er) favour polar over monoclinic HfO2, at 6.25%, more than those with a low one (Al, Ga, In, Mg, Co and Ni): 42 of 42 pairs go the right way. This met our marks. The order within either group wasn't tested. Which way HfO2's phases move with more Y, Sr, Ba, Mg or Ce, against experiment: 5 of 6 go the right way. This met our marks. The wrong one is Mg's."], "members": [{"member": "n = 0 (Zr32O64)", "r²SCAN+rVV10": -26.5, "r²SCAN": -41.6, "PBEsol": -42.6, "LDA": -28.9, "HSE06": -49.4, "RPA@r²SCAN": -27.8}, {"member": "n = 1 (Zr30Gd2O63)", "r²SCAN+rVV10": -5.4, "r²SCAN": -22.0, "PBEsol": -22.4, "LDA": -4.6, "HSE06": -31.0}, {"member": "n = 2 (Zr28Gd4O62)", "note": "No value, as the polar phase relaxed to a structure nearer to the tetragonal phase."}], "agreement": {"margin": 2.0, "all methods": {"on_each_member's_sign": {"agree": 2, "disagree": 0}, "on_each_pair's_order": {"agree": 1, "disagree": 0}}, "r²SCAN against r²SCAN+rVV10": {"on_each_member's_sign": {"agree": 2, "disagree": 0}, "on_each_pair's_order": {"agree": 1, "disagree": 0}, "mean_difference": -15.9, "mean_absolute_difference_as_percent_of_the_mean_size": 99.4, "mean_absolute_difference_in_changes_between_members_as_percent_of_their_mean_size": 7.1}, "PBEsol against r²SCAN+rVV10": {"on_each_member's_sign": {"agree": 2, "disagree": 0}, "on_each_pair's_order": {"agree": 1, "disagree": 0}, "mean_difference": -16.6, "mean_absolute_difference_as_percent_of_the_mean_size": 103.8, "mean_absolute_difference_in_changes_between_members_as_percent_of_their_mean_size": 4.3}, "LDA against r²SCAN+rVV10": {"on_each_member's_sign": {"agree": 2, "disagree": 0}, "on_each_pair's_order": {"agree": 1, "disagree": 0}, "mean_difference": -0.8, "mean_absolute_difference_as_percent_of_the_mean_size": 10.0, "mean_absolute_difference_in_changes_between_members_as_percent_of_their_mean_size": 15.2}, "HSE06 against r²SCAN+rVV10": {"on_each_member's_sign": {"agree": 2, "disagree": 0}, "on_each_pair's_order": {"agree": 1, "disagree": 0}, "mean_difference": -24.2, "mean_absolute_difference_as_percent_of_the_mean_size": 152.0, "mean_absolute_difference_in_changes_between_members_as_percent_of_their_mean_size": 12.8}}}, {"quantity": "the tetragonal (P4₂/nmc) phase's energy over that of the polar phase in the film's named orientation, in meV per formula unit", "methods_and_checks": ["DFT, from structures that the learned potential PET-MAD proposed. Each semilocal functional has its own relaxations, and any other method is a single point on those of r²SCAN+rVV10. A film is a bulk cell, strained from its own composition's stress-free polar phase. This phase takes its lowest orientation on that plane in r²SCAN+rVV10, while the polar one that it's set against isn't turned. The other methods mostly keep that orientation, which needn't be their lowest. The nearest checks against measurements follow, for r²SCAN+rVV10. The tetragonal phase's energy over the monoclinic's at 0 K, against the heats of that change in hot HfO2 and ZrO2: 28% too high on 2 values (mark 30%); the change is 98% off. This missed our marks. Whether the dopants with which one lab found a high remanent polarisation (Y, La, Sr, Ba, Nd, Sm and Er) favour polar over monoclinic HfO2, at 6.25%, more than those with a low one (Al, Ga, In, Mg, Co and Ni): 42 of 42 pairs go the right way. This met our marks. The order within either group wasn't tested. Which way HfO2's phases move with more Y, Sr, Ba, Mg or Ce, against experiment: 5 of 6 go the right way. This met our marks. The wrong one is Mg's."], "members": [{"member": "n = 0 (Zr32O64)", "r²SCAN+rVV10": 18.0, "r²SCAN": 23.3, "PBEsol": 15.4, "LDA": -4.6, "HSE06": 22.2, "RPA@r²SCAN": 14.2}, {"member": "n = 1 (Zr30Gd2O63)", "r²SCAN+rVV10": -15.3, "r²SCAN": -7.1, "PBEsol": -15.7, "LDA": -37.6, "HSE06": -7.2}, {"member": "n = 2 (Zr28Gd4O62)", "note": "No value, as the polar phase relaxed to a structure nearer to the tetragonal phase."}], "agreement": {"margin": 2.0, "all methods": {"on_each_member's_sign": {"agree": 1, "disagree": 1}, "on_each_pair's_order": {"agree": 1, "disagree": 0}}, "r²SCAN against r²SCAN+rVV10": {"on_each_member's_sign": {"agree": 2, "disagree": 0}, "on_each_pair's_order": {"agree": 1, "disagree": 0}, "mean_difference": 6.75, "mean_absolute_difference_as_percent_of_the_mean_size": 40.5, "mean_absolute_difference_in_changes_between_members_as_percent_of_their_mean_size": 8.7}, "PBEsol against r²SCAN+rVV10": {"on_each_member's_sign": {"agree": 2, "disagree": 0}, "on_each_pair's_order": {"agree": 1, "disagree": 0}, "mean_difference": -1.5, "mean_absolute_difference_as_percent_of_the_mean_size": 9.0, "mean_absolute_difference_in_changes_between_members_as_percent_of_their_mean_size": 6.6}, "LDA against r²SCAN+rVV10": {"on_each_member's_sign": {"agree": 1, "disagree": 1}, "on_each_pair's_order": {"agree": 1, "disagree": 0}, "mean_difference": -22.5, "mean_absolute_difference_as_percent_of_the_mean_size": 134.8, "mean_absolute_difference_in_changes_between_members_as_percent_of_their_mean_size": 0.9}, "HSE06 against r²SCAN+rVV10": {"on_each_member's_sign": {"agree": 2, "disagree": 0}, "on_each_pair's_order": {"agree": 1, "disagree": 0}, "mean_difference": 6.15, "mean_absolute_difference_as_percent_of_the_mean_size": 36.9, "mean_absolute_difference_in_changes_between_members_as_percent_of_their_mean_size": 11.7}}}, {"quantity": "the best-oriented polar phase's energy over that of the polar phase in the film's named orientation, in meV per formula unit", "methods_and_checks": ["DFT, from structures that the learned potential PET-MAD proposed. Each semilocal functional has its own relaxations, and any other method is a single point on those of r²SCAN+rVV10. A film is a bulk cell, strained from its own composition's stress-free polar phase. This phase takes its lowest orientation on that plane in r²SCAN+rVV10, while the polar one that it's set against isn't turned. The other methods mostly keep that orientation, which needn't be their lowest. The nearest checks against measurements follow, for r²SCAN+rVV10. The tetragonal phase's energy over the monoclinic's at 0 K, against the heats of that change in hot HfO2 and ZrO2: 28% too high on 2 values (mark 30%); the change is 98% off. This missed our marks. Whether the dopants with which one lab found a high remanent polarisation (Y, La, Sr, Ba, Nd, Sm and Er) favour polar over monoclinic HfO2, at 6.25%, more than those with a low one (Al, Ga, In, Mg, Co and Ni): 42 of 42 pairs go the right way. This met our marks. The order within either group wasn't tested. Which way HfO2's phases move with more Y, Sr, Ba, Mg or Ce, against experiment: 5 of 6 go the right way. This met our marks. The wrong one is Mg's."], "members": [{"member": "n = 0 (Zr32O64)", "r²SCAN+rVV10": -23.3, "r²SCAN": -21.9, "PBEsol": -22.2, "LDA": -24.1, "HSE06": -19.8, "RPA@r²SCAN": -14.3}, {"member": "n = 1 (Zr30Gd2O63)", "r²SCAN+rVV10": -25.3, "r²SCAN": -24.3, "PBEsol": -24.0, "LDA": -23.8, "HSE06": -22.5}, {"member": "n = 2 (Zr28Gd4O62)", "note": "No value, as the polar phase relaxed to a structure nearer to the tetragonal phase."}], "agreement": {"margin": 2.0, "all methods": {"on_each_member's_sign": {"agree": 2, "disagree": 0}, "on_each_pair's_order": {"agree": 0, "disagree": 0, "too_close_to_tell": 1}}, "r²SCAN against r²SCAN+rVV10": {"on_each_member's_sign": {"agree": 2, "disagree": 0}, "on_each_pair's_order": {"agree": 0, "disagree": 0, "too_close_to_tell": 1}, "mean_difference": 1.2, "mean_absolute_difference_as_percent_of_the_mean_size": 4.9, "mean_absolute_difference_in_changes_between_members_as_percent_of_their_mean_size": null}, "PBEsol against r²SCAN+rVV10": {"on_each_member's_sign": {"agree": 2, "disagree": 0}, "on_each_pair's_order": {"agree": 0, "disagree": 0, "too_close_to_tell": 1}, "mean_difference": 1.2, "mean_absolute_difference_as_percent_of_the_mean_size": 4.9, "mean_absolute_difference_in_changes_between_members_as_percent_of_their_mean_size": null}, "LDA against r²SCAN+rVV10": {"on_each_member's_sign": {"agree": 2, "disagree": 0}, "on_each_pair's_order": {"agree": 0, "disagree": 0, "too_close_to_tell": 1}, "mean_difference": 0.35, "mean_absolute_difference_as_percent_of_the_mean_size": 4.7, "mean_absolute_difference_in_changes_between_members_as_percent_of_their_mean_size": null}, "HSE06 against r²SCAN+rVV10": {"on_each_member's_sign": {"agree": 2, "disagree": 0}, "on_each_pair's_order": {"agree": 0, "disagree": 0, "too_close_to_tell": 1}, "mean_difference": 3.15, "mean_absolute_difference_as_percent_of_the_mean_size": 13.0, "mean_absolute_difference_in_changes_between_members_as_percent_of_their_mean_size": null}}}, {"quantity": "the polar phase's gap, in eV", "methods_and_checks": ["DFT, from structures that the learned potential PET-MAD proposed. Each semilocal functional has its own relaxations, and any other method is a single point on those of r²SCAN+rVV10. A film is a bulk cell, strained from its own composition's stress-free polar phase. The gap counts a defect's level. The nearest checks against measurements follow. The HSE06 gap, against a film of Hf0.5Zr0.5O2: 6% too high on 1 value (mark 10%). This met our marks."], "members": [{"member": "n = 0 (Zr32O64)", "r²SCAN+rVV10": 4.37, "r²SCAN": 4.37, "PBEsol": 3.82, "LDA": 3.86, "HSE06": 5.49, "G₀W₀@r²SCAN": 5.78}, {"member": "n = 1 (Zr30Gd2O63)", "r²SCAN+rVV10": 4.04, "r²SCAN": 4.06, "PBEsol": 3.56, "LDA": 3.73, "HSE06": 5.14}, {"member": "n = 2 (Zr28Gd4O62)", "note": "No value, as the polar phase relaxed to a structure nearer to the tetragonal phase."}], "agreement": {"margin": 0.03, "all methods": {"on_each_member's_sign": {"agree": 2, "disagree": 0}, "on_each_pair's_order": {"agree": 1, "disagree": 0}}, "r²SCAN against r²SCAN+rVV10": {"on_each_member's_sign": {"agree": 2, "disagree": 0}, "on_each_pair's_order": {"agree": 1, "disagree": 0}, "mean_difference": 0.01, "mean_absolute_difference_as_percent_of_the_mean_size": 0.2, "mean_absolute_difference_in_changes_between_members_as_percent_of_their_mean_size": 6.1}, "PBEsol against r²SCAN+rVV10": {"on_each_member's_sign": {"agree": 2, "disagree": 0}, "on_each_pair's_order": {"agree": 1, "disagree": 0}, "mean_difference": -0.515, "mean_absolute_difference_as_percent_of_the_mean_size": 12.2, "mean_absolute_difference_in_changes_between_members_as_percent_of_their_mean_size": 21.2}, "LDA against r²SCAN+rVV10": {"on_each_member's_sign": {"agree": 2, "disagree": 0}, "on_each_pair's_order": {"agree": 1, "disagree": 0}, "mean_difference": -0.41, "mean_absolute_difference_as_percent_of_the_mean_size": 9.8, "mean_absolute_difference_in_changes_between_members_as_percent_of_their_mean_size": 60.6}, "HSE06 against r²SCAN+rVV10": {"on_each_member's_sign": {"agree": 2, "disagree": 0}, "on_each_pair's_order": {"agree": 1, "disagree": 0}, "mean_difference": 1.11, "mean_absolute_difference_as_percent_of_the_mean_size": 26.4, "mean_absolute_difference_in_changes_between_members_as_percent_of_their_mean_size": 6.1}}}, {"quantity": "the barrier to uniform reversal by the tetragonal structure, in meV per formula unit", "methods_and_checks": ["DFT, from structures that the learned potential PET-MAD proposed. Each semilocal functional has its own relaxations, and any other method is a single point on those of r²SCAN+rVV10. A film is a bulk cell, strained from its own composition's stress-free polar phase. A barrier is its top over the starting state, so it leaves out the larger climb from any lower structure on the way. Barriers have no measured values. The nearest checks against measurements follow, for r²SCAN+rVV10. The steepest slope of a uniform reversal's energy against its polarisation, on the route where it's least, against the coercive fields along c of (111) HfO2 films with Ce, Y or Zr: 7.7 times as large on 5 values (mark 50%). This missed our marks. Films switch by nuclei and moving walls."], "members": [{"member": "n = 0 (Zr32O64)", "r²SCAN+rVV10": 46.6, "r²SCAN": 45.4, "PBEsol": 43.5, "LDA": 38.8, "HSE06": 42.7, "RPA@r²SCAN": 47.1}, {"member": "n = 1 (Zr30Gd2O63)", "r²SCAN+rVV10": 30.9, "r²SCAN": 30.4, "PBEsol": 28.7, "LDA": 20.7, "HSE06": 29.1}, {"member": "n = 2 (Zr28Gd4O62)", "note": "No value, as the polar phase relaxed to a structure nearer to the tetragonal phase."}], "agreement": {"margin": 2.0, "all methods": {"on_each_member's_sign": {"agree": 2, "disagree": 0}, "on_each_pair's_order": {"agree": 1, "disagree": 0}}, "r²SCAN against r²SCAN+rVV10": {"on_each_member's_sign": {"agree": 2, "disagree": 0}, "on_each_pair's_order": {"agree": 1, "disagree": 0}, "mean_difference": -0.85, "mean_absolute_difference_as_percent_of_the_mean_size": 2.2, "mean_absolute_difference_in_changes_between_members_as_percent_of_their_mean_size": 4.5}, "PBEsol against r²SCAN+rVV10": {"on_each_member's_sign": {"agree": 2, "disagree": 0}, "on_each_pair's_order": {"agree": 1, "disagree": 0}, "mean_difference": -2.65, "mean_absolute_difference_as_percent_of_the_mean_size": 6.8, "mean_absolute_difference_in_changes_between_members_as_percent_of_their_mean_size": 5.7}, "LDA against r²SCAN+rVV10": {"on_each_member's_sign": {"agree": 2, "disagree": 0}, "on_each_pair's_order": {"agree": 1, "disagree": 0}, "mean_difference": -9.0, "mean_absolute_difference_as_percent_of_the_mean_size": 23.2, "mean_absolute_difference_in_changes_between_members_as_percent_of_their_mean_size": 15.3}, "HSE06 against r²SCAN+rVV10": {"on_each_member's_sign": {"agree": 2, "disagree": 0}, "on_each_pair's_order": {"agree": 1, "disagree": 0}, "mean_difference": -2.85, "mean_absolute_difference_as_percent_of_the_mean_size": 7.4, "mean_absolute_difference_in_changes_between_members_as_percent_of_their_mean_size": 13.4}}}, {"quantity": "the barrier to uniform reversal across the cation planes, in meV per formula unit", "methods_and_checks": ["DFT, from structures that the learned potential PET-MAD proposed. Each semilocal functional has its own relaxations, and any other method is a single point on those of r²SCAN+rVV10. A film is a bulk cell, strained from its own composition's stress-free polar phase. A barrier is its top over the starting state, so it leaves out the larger climb from any lower structure on the way. Barriers have no measured values. The nearest checks against measurements follow, for r²SCAN+rVV10. The steepest slope of a uniform reversal's energy against its polarisation, on the route where it's least, against the coercive fields along c of (111) HfO2 films with Ce, Y or Zr: 7.7 times as large on 5 values (mark 50%). This missed our marks. Films switch by nuclei and moving walls."], "members": [{"member": "n = 0 (Zr32O64)", "note": "Its own record lists a doubt. In LDA the band across the cation planes settled on another way than in r²SCAN+rVV10, so its top (114.5 meV per formula unit) isn't counted as this route's barrier.", "r²SCAN+rVV10": 123.2, "r²SCAN": 132.4, "PBEsol": 130.0, "HSE06": 152.2, "RPA@r²SCAN": 143.8}, {"member": "n = 1 (Zr30Gd2O63)", "note": "Its own record lists a doubt. In LDA, the reversed state of the route across the cation planes relaxed to a structure nearer to the tetragonal phase. In PBEsol the band across the cation planes settled on another way than in r²SCAN+rVV10, so its top (130.7 meV per formula unit) isn't counted as this route's barrier.", "r²SCAN+rVV10": 140.3, "r²SCAN": 149.2, "HSE06": 169.5}, {"member": "n = 2 (Zr28Gd4O62)", "note": "No value, as the polar phase relaxed to a structure nearer to the tetragonal phase."}], "agreement": {"margin": 2.0, "all methods": {"on_each_member's_sign": {"agree": 2, "disagree": 0}, "on_each_pair's_order": {"agree": 1, "disagree": 0}}, "r²SCAN against r²SCAN+rVV10": {"on_each_member's_sign": {"agree": 2, "disagree": 0}, "on_each_pair's_order": {"agree": 1, "disagree": 0}, "mean_difference": 9.05, "mean_absolute_difference_as_percent_of_the_mean_size": 6.9, "mean_absolute_difference_in_changes_between_members_as_percent_of_their_mean_size": 1.8}, "HSE06 against r²SCAN+rVV10": {"on_each_member's_sign": {"agree": 2, "disagree": 0}, "on_each_pair's_order": {"agree": 1, "disagree": 0}, "mean_difference": 29.1, "mean_absolute_difference_as_percent_of_the_mean_size": 22.1, "mean_absolute_difference_in_changes_between_members_as_percent_of_their_mean_size": 1.2}}}, {"quantity": "the barrier on the lowest free path found, in meV per formula unit", "methods_and_checks": ["DFT, from structures that the learned potential PET-MAD proposed. Each semilocal functional has its own relaxations, and any other method is a single point on those of r²SCAN+rVV10. A film is a bulk cell, strained from its own composition's stress-free polar phase. A barrier is its top over the starting state, so it leaves out the larger climb from any lower structure on the way. On a free path the rows of atoms needn't reverse in step, so its barrier depends on the cell's size. The main method is r²SCAN+rVV10. The other methods have only the saddle that is highest in the main one. Barriers have no measured values. The nearest checks against measurements follow, for r²SCAN+rVV10. The steepest slope of a uniform reversal's energy against its polarisation, on the route where it's least, against the coercive fields along c of (111) HfO2 films with Ce, Y or Zr: 7.7 times as large on 5 values (mark 50%). This missed our marks. Films switch by nuclei and moving walls."], "members": [{"member": "n = 0 (Zr32O64)", "note": "Its own record lists a doubt. In PET-MAD the free path passes through a structure 31 meV per formula unit below both polar states. The barrier that is given counts from the start, and the climb out of that structure is larger.", "r²SCAN+rVV10": 27.7, "r²SCAN": 27.8, "PBEsol": 25.8, "LDA": 29.5, "HSE06": 31.3}, {"member": "n = 1 (Zr30Gd2O63)", "r²SCAN+rVV10": 20.1, "r²SCAN": 20.2, "PBEsol": 19.5, "LDA": 19.2, "HSE06": 18.6}, {"member": "n = 2 (Zr28Gd4O62)", "note": "No value, as the polar phase relaxed to a structure nearer to the tetragonal phase."}], "agreement": {"margin": 2.0, "all methods": {"on_each_member's_sign": {"agree": 2, "disagree": 0}, "on_each_pair's_order": {"agree": 1, "disagree": 0}}, "r²SCAN against r²SCAN+rVV10": {"on_each_member's_sign": {"agree": 2, "disagree": 0}, "on_each_pair's_order": {"agree": 1, "disagree": 0}, "mean_difference": 0.1, "mean_absolute_difference_as_percent_of_the_mean_size": 0.4, "mean_absolute_difference_in_changes_between_members_as_percent_of_their_mean_size": 0.0}, "PBEsol against r²SCAN+rVV10": {"on_each_member's_sign": {"agree": 2, "disagree": 0}, "on_each_pair's_order": {"agree": 1, "disagree": 0}, "mean_difference": -1.25, "mean_absolute_difference_as_percent_of_the_mean_size": 5.2, "mean_absolute_difference_in_changes_between_members_as_percent_of_their_mean_size": 17.1}, "LDA against r²SCAN+rVV10": {"on_each_member's_sign": {"agree": 2, "disagree": 0}, "on_each_pair's_order": {"agree": 1, "disagree": 0}, "mean_difference": 0.45, "mean_absolute_difference_as_percent_of_the_mean_size": 5.6, "mean_absolute_difference_in_changes_between_members_as_percent_of_their_mean_size": 35.5}, "HSE06 against r²SCAN+rVV10": {"on_each_member's_sign": {"agree": 2, "disagree": 0}, "on_each_pair's_order": {"agree": 1, "disagree": 0}, "mean_difference": 1.05, "mean_absolute_difference_as_percent_of_the_mean_size": 10.7, "mean_absolute_difference_in_changes_between_members_as_percent_of_their_mean_size": 67.1}}}, {"quantity": "the polarisation that reverses by the tetragonal structure, in μC/cm²", "methods_and_checks": ["DFT, from structures that the learned potential PET-MAD proposed. Each semilocal functional has its own relaxations, and any other method is a single point on those of r²SCAN+rVV10. A film is a bulk cell, strained from its own composition's stress-free polar phase. The nearest checks against measurements follow, for r²SCAN+rVV10. The polarisation by the tetragonal route, against spontaneous ones inferred from Y-doped HfO2 films: 12% off on 3 values (mark 20%). This met our marks. That polarisation, against √3 times the remanent one of (111) HfO2 films with Ce, Y or Zr: 2.1 times as large on 5 values (mark 20%); the changes are 46% off; 2 of 2 go the right way. This missed our marks. A remanent value counts only the part of a film that is polar and switches."], "members": [{"member": "n = 0 (Zr32O64)", "r²SCAN+rVV10": 60.7, "r²SCAN": 59.1, "PBEsol": 61.0, "LDA": 62.0}, {"member": "n = 1 (Zr30Gd2O63)", "r²SCAN+rVV10": 52.3, "r²SCAN": 51.4, "PBEsol": 52.9, "LDA": 41.5}, {"member": "n = 2 (Zr28Gd4O62)", "note": "No value, as the polar phase relaxed to a structure nearer to the tetragonal phase."}], "agreement": {"margin": 0.3, "all methods": {"on_each_member's_sign": {"agree": 2, "disagree": 0}, "on_each_pair's_order": {"agree": 1, "disagree": 0}}, "r²SCAN against r²SCAN+rVV10": {"on_each_member's_sign": {"agree": 2, "disagree": 0}, "on_each_pair's_order": {"agree": 1, "disagree": 0}, "mean_difference": -1.25, "mean_absolute_difference_as_percent_of_the_mean_size": 2.2, "mean_absolute_difference_in_changes_between_members_as_percent_of_their_mean_size": 8.3}, "PBEsol against r²SCAN+rVV10": {"on_each_member's_sign": {"agree": 2, "disagree": 0}, "on_each_pair's_order": {"agree": 1, "disagree": 0}, "mean_difference": 0.45, "mean_absolute_difference_as_percent_of_the_mean_size": 0.8, "mean_absolute_difference_in_changes_between_members_as_percent_of_their_mean_size": 3.6}, "LDA against r²SCAN+rVV10": {"on_each_member's_sign": {"agree": 2, "disagree": 0}, "on_each_pair's_order": {"agree": 1, "disagree": 0}, "mean_difference": -4.75, "mean_absolute_difference_as_percent_of_the_mean_size": 10.7, "mean_absolute_difference_in_changes_between_members_as_percent_of_their_mean_size": 144.0}}}, {"quantity": "the polarisation that reverses across the cation planes, in μC/cm²", "methods_and_checks": ["DFT, from structures that the learned potential PET-MAD proposed. Each semilocal functional has its own relaxations, and any other method is a single point on those of r²SCAN+rVV10. A film is a bulk cell, strained from its own composition's stress-free polar phase. The nearest checks against measurements follow, for r²SCAN+rVV10. The polarisation by the tetragonal route, against spontaneous ones inferred from Y-doped HfO2 films: 12% off on 3 values (mark 20%). This met our marks. That polarisation, against √3 times the remanent one of (111) HfO2 films with Ce, Y or Zr: 2.1 times as large on 5 values (mark 20%); the changes are 46% off; 2 of 2 go the right way. This missed our marks. A remanent value counts only the part of a film that is polar and switches."], "members": [{"member": "n = 0 (Zr32O64)", "r²SCAN+rVV10": 64.4, "r²SCAN": 65.3, "PBEsol": 64.7, "LDA": 65.6}, {"member": "n = 1 (Zr30Gd2O63)", "note": "Its own record lists a doubt. In LDA, the reversed state of the route across the cation planes relaxed to a structure nearer to the tetragonal phase.", "r²SCAN+rVV10": 68.2, "r²SCAN": 68.4, "PBEsol": 68.2}, {"member": "n = 2 (Zr28Gd4O62)", "note": "No value, as the polar phase relaxed to a structure nearer to the tetragonal phase."}], "agreement": {"margin": 0.3, "all methods": {"on_each_member's_sign": {"agree": 2, "disagree": 0}, "on_each_pair's_order": {"agree": 1, "disagree": 0}}, "r²SCAN against r²SCAN+rVV10": {"on_each_member's_sign": {"agree": 2, "disagree": 0}, "on_each_pair's_order": {"agree": 1, "disagree": 0}, "mean_difference": 0.55, "mean_absolute_difference_as_percent_of_the_mean_size": 0.8, "mean_absolute_difference_in_changes_between_members_as_percent_of_their_mean_size": 18.4}, "PBEsol against r²SCAN+rVV10": {"on_each_member's_sign": {"agree": 2, "disagree": 0}, "on_each_pair's_order": {"agree": 1, "disagree": 0}, "mean_difference": 0.15, "mean_absolute_difference_as_percent_of_the_mean_size": 0.2, "mean_absolute_difference_in_changes_between_members_as_percent_of_their_mean_size": 7.9}}}]}